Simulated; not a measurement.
{"formula": "OsO2", "space_group": "P4_2/mnm", "property": "relaxed structure and ground state", "method": {"name": "r²SCANh", "program": "dft", "in_general": "The crystal is relaxed with density functional theory in a plane-wave PAW code, using r²SCANh, a hybrid of r²SCAN with a tenth of exact exchange, with spin. DFT starts from a learned potential's guess (PET-MAD or PET-OMat) where that lies near the starting structure, and from the starting structure too where the guess goes far. A few collinear magnetic orders are tried wherever a moment survives, and the relaxation keeps the starting symmetry unless such an order lowers it. All this is at 0 K, for perfectly ordered crystals, without zero-point energy, spin–orbit coupling, a Hubbard U or long-range dispersion forces. Here r²SCAN relaxes each crystal first and searches its magnetic orders. r²SCANh then relaxes it again on a coarser k-mesh, and its energy is corrected to the usual mesh by the change that r²SCAN shows between the two. That leaves an error of about 2 meV per atom in an insulator, and up to 20 in a metal. Where both functionals give a crystal no moments and a gap of over 0.15 eV, and r²SCAN shows that the coarser mesh displaces its structure, that is corrected in the same way."}, "caution": "Some of these results are doubtful; see the notes after them.", "structure": {"cell": {"a": 4.495, "c": 3.184}, "sites": [["Os", "2a", 0, 0, 0], ["O", "4f", 0.3067, 0.3067, 0]], "relaxed_in": "r²SCANh", "starting_structure": "a measured one from the Crystallography Open Database", "before_relaxation": {"space_group": "P4_2/mnm", "cell": {"a": 4.5, "c": 3.184}, "sites": [["Os", "2a", 0, 0, 0], ["O", "4f", 0.3081, 0.3081, 0]]}}, "values": {"volume_Å3_per_atom": 10.72, "density_g_per_cm3": 11.48, "formation_energy_eV_per_atom": -1.041, "band_gap_eV": 0.2, "least_direct_gap_eV": 0.27, "magnetic_order": "antiferromagnetic", "net_spin_moment_μB_per_formula_unit": 0.0, "largest_atomic_spin_moment_μB": 0.84}, "measured": ["Measured at an unlisted temperature: a = 4.500 Å and c = 3.184 Å (Baur and Khan, Acta Crystallographica B, 1971; COD 9007542). The relaxed volume is 0.2% smaller. In the measured cell, the relaxed fractional coordinates put every atom within 0.01 Å of its measured place."], "notes_on_the_results": {"notes": ["Relaxed OsO₂: space group P4_2/mnm, 6 atoms in the primitive cell, 10.72 Å³ per atom, 11.48 g/cm³", "Neighbours: Os has 6 O (2 at 1.95 and 4 at 2.01 Å) [OsO₆ octahedron, angles 75 to 105°]. O has 3 Os (1 at 1.95 and 2 at 2.01 Å). The shortest Os–Os distance is 3.18 Å.", "Formation energy: −1.041 eV per atom, from hcp Os (space group P6_3/mmc) and O₂ molecules.", "Magnetism: antiferromagnetic, with no net moment. Spins are parallel out to 3.18 Å, and opposed in all of the Os–Os pairs at 3.55 Å and in none at 4.49 Å. The spins form alternating (100) layers, 2.2 Å apart. The moments within atomic spheres, whose radii are about 0.4 of each atom's shortest bond and so grow with it, are Os ±0.84 μB. r²SCAN's lowest order has no gap, and this order is the lowest with opposed spins that a search in r²SCAN with a U found. r²SCANh didn't give both parallel and opposed spins in states that can be compared, so no energy between orders is given.", "r²SCANh began from r²SCAN's result, and ran on a coarser k-mesh. r²SCAN makes this crystal a metal, unlike r²SCANh, so it can't correct the energy for that mesh, which may leave it off by a few meV per atom.", "r²SCAN had relaxed the crystal to 10.62 Å³ per atom.", "Band gap (r²SCANh): 0.20 eV, indirect, from a point near k = (0.5, 0.49, 0) to Γ. The least direct gap is 0.27 eV, at a point near k = (0.49, 0.49, 0). Here k is in the reciprocal axes of the conventional cell. On this structure r²SCAN has no gap."]}, "run_times": {"this_calculation": ["r²SCAN single point, 17 runs: from 3 s (6 atoms, 300 k-points, light settings) to 14 s (6 atoms, 1,280 k-points, spin-polarised) on 4 vCPUs (AMD EPYC), summing to 1.8 min.", "r²SCAN single point (12 atoms, 192 k-points, spin-polarised, light settings): 7 s on 16 vCPUs (AMD EPYC).", "r²SCAN relaxation (6 atoms, 588 k-points, 6 steps): 9 s on 4 vCPUs (AMD EPYC).", "r²SCAN relaxation, 2 runs (6 atoms, 588 k-points, spin-polarised, 2 steps): 4 to 7 s each on 16 vCPUs (AMD EPYC).", "r²SCAN+U single point, 20 runs: from 3 s (6 atoms, 300 k-points, light settings) to 9 s (6 atoms, 1,408 k-points, spin-polarised) on 4 vCPUs (AMD EPYC), summing to 1.8 min.", "r²SCAN+U single point, 2 runs (spin-polarised, light settings): 6 s (12 atoms, 192 k-points) and 16 s (24 atoms, 128 k-points) on 16 vCPUs.", "r²SCAN+U search for the lowest filling of the orbitals, 2 runs (6 atoms, 54 k-points, spin-polarised, light settings): 2 to 30 s each on 4 vCPUs (AMD EPYC).", "r²SCANh single point, 6 runs (6 atoms, 250 k-points): from 19 s to 1.9 min (spin-polarised) on 16 vCPUs, summing to 5.8 min.", "PBEsol+U single point, 12 runs (6 atoms, 54 k-points, spin-polarised): 3 to 4 s each on 4 vCPUs (AMD EPYC), summing to 37 s.", "PBEsol+U search for the lowest filling of the orbitals, 3 runs (6 atoms, 54 k-points, spin-polarised, light settings): 4 to 16 s each on 4 vCPUs (AMD EPYC), summing to 25 s.", "r²SCANh single point, 2 runs (6 atoms, 250 k-points, spin-polarised): 31 to 78 s each on 16 vCPUs (Intel Xeon).", "r²SCANh relaxation (6 atoms, 250 k-points, spin-polarised, 4 steps): 3.3 min on 16 vCPUs (Intel Xeon).", "r²SCANh relaxation (6 atoms, 250 k-points, spin-polarised, 5 steps): 80 s on 16 vCPUs (Intel Xeon).", "r²SCAN single point with band energies (6 atoms, 1,280 k-points, bands at 526 k-points, spin-polarised): 15 s on 16 vCPUs (Intel Xeon).", "r²SCANh single point with band energies, 9 runs (6 atoms, 250 k-points, spin-polarised): from 33 s (bands at 7 k-points) to 85 s (bands at 6 k-points) on 16 vCPUs, summing to 7.9 min.", "r²SCANh single point with band energies (6 atoms, 250 k-points, bands at 9 k-points, spin-polarised): 3.3 min on 16 vCPUs (Intel Xeon).", "Together these used 6.9 vCPU-hours."]}}